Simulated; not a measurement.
{"formula": "Bi2Sn3Se6", "space_group": "R-3m", "property": "band gap under pressure", "method": {"name": "r²SCAN+rVV10, from cells of slightly less and more volume with the shape and atoms relaxed, at 0 K", "program": "dft", "known_error": "In our tests of r²SCAN on nine mostly stiff crystals without moments, the gap's dE/d ln V was on average 1.0 eV from the measured one and its dE/dP 7 meV per GPa, though a soft crystal's error per GPa can be many times that."}, "notes": ["Its molecules, chains or layers are only weakly bound to one another, so the modulus, and any slope per GPa, is rough.", "The remaining notes are on the crystal's structure and ground state.", "Without spin–orbit coupling, the gap in r²SCAN+rVV10 of a compound of Pb, Bi or Po can be far wider than the real one, as it is in PbTe and Bi₂Te₃.", "With spin–orbit coupling a gap in r²SCAN+rVV10 is usually too narrow, so it needn't be nearer the real one than the gap without."], "caution": "Some of these results are doubtful; see the notes after them.", "structure": {"cell": {"a": 4.19, "c": 60.455}, "sites": [["Bi", "6c", 0, 0, 0.4522], ["Sn", "3a", 0, 0, 0], ["Sn", "6c", 0, 0, 0.2751], ["Se", "6c", 0, 0, 0.0867], ["Se", "6c", 0, 0, 0.1894], ["Se", "6c", 0, 0, 0.3623]], "relaxed_in": "r²SCAN+rVV10", "starting_structure": "a calculated one, made by putting other elements into a structure from the Materials Project or the Crystallography Open Database and relaxing it with the learned potential PET-OMat"}, "values": {"gap_slope_with_pressure_meV_per_GPa": -72.6, "gap_slope_with_log_volume_eV": 2.9, "least_direct_gap_slope_with_log_volume_eV": 3.48, "hydrostatic_bulk_modulus_GPa": 40.0}, "ground_state": {"method": "r²SCAN+rVV10", "program": "dft", "energy_above_hull_meV_per_atom": 22, "band_gap_eV": 0.29, "band_gap_with_spin_orbit_eV": 0.0, "magnetic_order": "none"}, "notes_on_the_results": {"notes": ["With 1% less and more volume (steps of 0.01 in ln V), and the shape and atoms relaxed, the pressure changes by +0.43 and −0.37 GPa, which is a bulk modulus of 40.0 GPa. Each 1% of volume changes a by 0.22% and c by 0.56%.", "The r²SCAN+rVV10 gap changes by −31 meV when squeezed and by +27 meV when stretched, so dE/d ln V is 2.90 eV and dE/dP is −72.6 meV per GPa.", "The least direct gap changes by −36 meV when squeezed and by +33 meV when stretched, so its dE/d ln V is 3.48 eV and its dE/dP is −87.0 meV per GPa.", "Spin–orbit coupling closes the gap in r²SCAN+rVV10, so these values, which leave it out, may be far off."]}, "run_times": {"this_property": ["r²SCAN+rVV10 relaxation in a fixed cell, 7 runs (11 atoms, 169 k-points): from 7 s (1 step) to 18 s (4 steps) on 16 vCPUs (AMD EPYC), summing to 84 s.", "r²SCAN+rVV10 single point with band energies, 3 runs (11 atoms, 100 k-points, bands at 57 k-points): 8 to 10 s each on 16 vCPUs (AMD EPYC), summing to 28 s.", "Together these used 30 vCPU-minutes."]}}